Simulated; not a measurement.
{"formula": "SrMnOS", "space_group": "Cmc2_1", "property": "band gap", "method": {"name": "HSE06, without phonons or spin–orbit coupling", "program": "dft", "known_error": "In our tests on 44 magnetic insulators of 3d metals, HSE06 missed the measured gap, mostly an edge of absorption, by 0.7 eV on average, and was usually too wide."}, "notes": ["Whether the gap is direct is judged in the zone of the magnetic cell, which is twice as large as the crystal's primitive cell and folds its bands.", "Excitations within a partly filled d shell can absorb light far below this gap.", "The remaining notes are on the crystal's structure and ground state.", "r²SCAN can choose the wrong magnetic order, or give one to a crystal that really has none."], "values": {"band_gap_eV": 3.65, "gap_type": "indirect", "least_direct_gap_eV": 3.74}, "structure": {"cell": {"a": 3.963, "b": 13.534, "c": 6.007}, "sites": [["Sr", "4a", 0, 0.1576, 0], ["Mn", "4a", 0, 0.4367, 0.0796], ["O", "4a", 0, 0.4396, 0.4113], ["S", "4a", 0, 0.1657, 0.4968]], "relaxed_in": "r²SCAN", "starting_structure": "a calculated one from the Open Quantum Materials Database"}, "ground_state": {"method": "r²SCAN", "program": "dft", "energy_above_hull_meV_per_atom": 4, "band_gap_eV": 2.56, "magnetic_order": "antiferromagnetic"}, "run_times": {"this_property": ["HSE06 single point with band energies (16 atoms, 24 k-points, bands at 5 k-points, spin-polarised): 41 s on 16 vCPUs (AMD EPYC)."]}}